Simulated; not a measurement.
{"formula": "Hf3ZrO8", "space_group": "I-42m", "property": "quasiparticle band gap", "method": {"name": "G₀W₀ from r²SCAN, without phonons or spin–orbit coupling, but for the values that name the coupling", "program": "dft", "known_error": "In our tests on 47 oxides of early transition metals, G₀W₀ from r²SCAN was nearly always too wide: by 0.3 eV on average against ten band gaps, and by 1.2 against 37 edges of absorption. With Ti, V or Cr that is probably partly because our basis is incomplete."}, "notes": ["For the gap with spin–orbit coupling, each band edge is moved as the coupling moves it in r²SCAN.", "Excitons absorb light below this gap: by some tens of meV in a covalent semiconductor, by up to several tenths of an eV in an oxide, and by 1 to 4 eV where molecular ions or separate groups, such as NO₂⁻ or VO₄³⁻, hold them.", "The DFT code gives the quasiparticle levels, and our own scripts extrapolate them in plane waves and k-points and interpolate them onto a denser mesh of k-points.", "Coordinates of k are in the reciprocal axes of the conventional cell."], "caution": "Some of these results are doubtful; see the notes after them.", "structure": {"cell": {"a": 5.067, "c": 10.419}, "sites": [["Hf", "2a", 0, 0, 0], ["Hf", "4d", 0, 0.5, 0.25], ["Zr", "2b", 0, 0, 0.5], ["O", "8i", 0.2487, 0.2487, 0.0985], ["O", "8i", 0.2498, 0.2498, 0.3478]], "relaxed_in": "r²SCAN", "starting_structure": "an ordered model of a disordered alloy, made by putting other elements into a structure from the Materials Project or the Crystallography Open Database and relaxing it with the learned potential PET-OMat"}, "values": {"band_gap_eV": 6.63, "gap_type": "indirect, but nearly direct", "valence_top_at": "zone-boundary point k = (0, 0, 1)", "conduction_bottom_at": "Γ", "least_direct_gap_eV": 6.66, "least_direct_gap_at": "Γ", "numerical_error_eV": 0.09, "quasiparticle_weight_at_valence_top": 0.78, "quasiparticle_weight_at_conduction_bottom": 0.82, "gap_between_the_same_states_in_r²SCAN_eV": 5.04, "gap_between_the_same_states_with_bare_exchange_eV": 15.7, "band_gap_with_spin_orbit_eV": 6.63, "least_direct_gap_with_spin_orbit_eV": 6.67}, "ground_state": {"method": "r²SCAN", "program": "dft", "energy_above_hull_meV_per_atom": 43, "band_gap_eV": 5.04, "band_gap_with_spin_orbit_eV": 5.04, "magnetic_order": "none"}, "notes_on_the_results": {"notes": ["Other k-points, in another valley or along a flat band, lie so near an edge in energy that whether the gap is direct is too close to tell. Taken at face value, the valence band is 0.03 eV lower at Γ than at the zone-boundary point k = (0, 0, 1).", "On 32 k-points, with the screening and the empty bands cut off at 100 eV, G₀W₀'s gap is an unconverged 6.23 eV. Extrapolating the mesh, from 16 and 32 points, changes that by 0.00 eV. Extrapolating the basis, by runs with harder PAW files and cutoffs of up to 260 eV on a coarser mesh, and by a remainder that is fitted to higher cutoffs in small cells, changes it by +0.41 eV. The numerical error is about ±0.09 eV, mostly from the basis.", "Spin–orbit coupling changes r²SCAN's gap by under 0.02 eV."]}, "run_times": {"this_property": ["G₀W₀@r²SCAN quasiparticle energies with their ground state, 5 runs (12 atoms): from 16 s (16 k-points, 373 bands, 100 eV screening cutoff) to 1.9 min (16 k-points, 713 bands, 165 eV screening cutoff) on 4 vCPUs, summing to 3.7 min.", "G₀W₀@r²SCAN quasiparticle energies with their ground state (12 atoms, 16 k-points, 1,342 bands, 260 eV screening cutoff): 1.7 min on 16 vCPUs (AMD EPYC).", "r²SCAN single point with band energies (12 atoms, 75 k-points, bands at 6 k-points): 8 s on 4 vCPUs (Intel Xeon).", "r²SCAN+SOC single point with band energies (12 atoms, 75 k-points, with a search for the band edges over many further k-points): 12 s on 16 vCPUs (AMD EPYC).", "Together these used 46 vCPU-minutes."]}}